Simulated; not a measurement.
{"formula": "Zn2SnO4", "space_group": "Imma", "property": "point defect", "of": {"defect": "Sn on Zn's site", "site": ["Zn", "4c", 0.25, 0.25, 0.25]}, "method": {"name": "DD-RSH-CAM supercell at one k-point, with the atoms held where r²SCAN left them after a search in PBEsol, and corrected for its size", "program": "VASP 6.6.1, with our DFT code for the band gap and the permittivities, and pydefect 0.10.1 for the correction", "known_error": "This sort of defect wasn't checked systematically, but donors' levels deeper than 0.1 eV were 0.4 eV from measured ones on average, and anion vacancies' 0.2 eV."}, "notes": ["Charges from +2 to 0 were calculated, in a supercell of 84 atoms whose images lie 10.5 Å apart. There, at one mean-value k-point, away from Γ, VASP relaxed nine defect structures with PBEsol, and then, with r²SCAN, the best at each charge that the defect held. A relaxation stops, often at its first step in the second functional, once it is predicted to gain under 4 meV more in the first or 8 meV in the second, and that gain is counted. One that runs out of steps may have up to 50 meV left. The size correction (after Kumagai and Oba) uses a static permittivity of 10.7 to 11.2 by axis. Of two sites it is on the one that is lowest at a charge of +2, by 0.85 eV in PBEsol. Its other charges were started only there, and on another site its levels may differ.", "Only the nearest neighbours are listed, so longer bonds may be left out.", "The remaining notes are on the crystal's structure and ground state.", "The gap of an oxide of Zn, Cd, In or tetravalent Sn in r²SCAN is often half the real one."], "caution": "Some of these results are doubtful; see the notes after them.", "values": {"host_band_gap_eV": 4.31, "stable_charges": [2, 1, 0], "further_charges_may_be_stable": true, "transition_levels": [{"charges": "+2/+1", "above_valence_band_eV": 4.2, "below_conduction_band_eV": 0.11, "kind": "shallow donor"}, {"charges": "+1/0", "above_valence_band_eV": 4.28, "below_conduction_band_eV": 0.03, "kind": "shallow donor"}]}, "structure": {"cell": {"a": 5.996, "b": 6.236, "c": 8.672}, "sites": [["Zn", "4c", 0.25, 0.25, 0.25], ["Zn", "4e", 0, 0.25, 0.641], ["Sn", "4a", 0, 0, 0], ["O", "8h", 0, 0.0168, 0.2348], ["O", "8i", 0.2332, 0.25, 0.0008]], "relaxed_in": "r²SCAN", "starting_structure": "a calculated one from the Materials Project"}, "ground_state": {"method": "r²SCAN", "program": "our DFT code", "energy_above_hull_meV_per_atom": 19, "magnetic_order": "none"}, "notes_on_the_results": {"notes": ["VASP then ran DD-RSH-CAM on two of the defect's structures and on the perfect cell, with the atoms held. Those are the states that were stable in r²SCAN or might become so, and the hybrid hasn't tested any other charge. The valence-band top is the perfect cell's highest level, moved by r²SCAN's step from its k-point to the true top, and the gap of 4.3 eV is DD-RSH-CAM's by our DFT code. These values leave out spin–orbit coupling, which hardly changes the ground state's gap. DD-RSH-CAM's share of exact exchange falls from 100% at short range to 24% at long range, which is the inverse of the crystal's electronic permittivity, and is half way between at 0.3 Å.", "As the Fermi level rises through the gap, the defect's charge goes from +2 to +1, then 0. (+2/+1) is shallow: no deeper state of its electron was found, and a hydrogen-like model with a calculated band mass of 0.25 free-electron masses binds it by roughly 0.11 eV. (+1/0) is shallow: no deeper state of its electron was found, and a hydrogen-like model with a calculated band mass of 0.25 free-electron masses binds it by roughly 0.029 eV. No negative state was found to be stable in the gap.", "Counting from the valence-band top, the study from r²SCAN's energies, in HSE06's gap of 2.8 eV, has (+2/+1) shallow, about 0.11 eV from the conduction-band bottom by a hydrogen-like model; (+1/0) shallow, about 0.029 eV from the conduction-band bottom by a hydrogen-like model.", "At a charge of +2, it has 6 O at 2.05 to 2.10 Å, where Zn had 6 O at 2.09 to 2.16 Å.", "No run was made at a negative charge, since the search stops where PBEsol shows no level of the defect's own for more electrons, so such a state isn't ruled out.", "A shallow level's depth isn't the hybrid's own, since the model takes its mass and permittivity from the study in r²SCAN. In our tests on nine oxides of Zn, Cd or main-group metals, DD-RSH-CAM's gap was always wider than the measured one, by 0.7 eV on average. So this gap may be too wide, and levels may lie nearer one edge or both than is given.", "The remaining notes are on the crystal's structure and ground state.", "Learned potentials relaxed some other structures of this formula and put them higher, and DFT didn't calculate them, so one may still be lower."]}, "run_times": {"this_property": ["Our DFT code, r²SCAN DFPT permittivity and Born charges with their ground state (14 atoms, 5×5×5 k-mesh, further k-points of its own for the field's response): 3.1 min on 4 vCPUs (Intel Xeon 6975P-C).", "Our DFT code, RPA@r²SCAN dielectric matrix at one q-point with its ground state (14 atoms, 4 k-points, 676 empty bands, 150 eV screening cutoff): 7 s on 16 vCPUs (AMD EPYC).", "Our DFT code, DD-RSH-CAM single point (14 atoms, 4×4×4 k-mesh): 23 s on 16 vCPUs (AMD EPYC).", "Our DFT code, r²SCAN single point (14 atoms, 4×4×4 k-mesh): 7 s on 4 vCPUs (AMD EPYC).", "Our DFT code, HSE06 single point (14 atoms, 4×4×4 k-mesh): 36 s on 16 vCPUs (AMD EPYC).", "Our DFT code, r²SCAN single point with band energies (14 atoms, 5×5×5 k-mesh, bands at 4 k-points): 9 s on 4 vCPUs (AMD EPYC).", "Our DFT code, r²SCAN DFPT Γ-point phonons, permittivity and Born charges with their ground state (14 atoms, 5×5×5 k-mesh, further k-points of its own for the field's response): 59 s on 16 vCPUs (AMD EPYC).", "pydefect, finite-size charge corrections, 9 runs: 2 to 3 s each on 4 vCPUs (AMD EPYC), summing to 22 s.", "Its runs, timed or not, include those on the perfect crystal, and the semilocal search for the defect's structures."]}}